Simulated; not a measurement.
{"title": "PHC(CH₃)₃* → PC(CH₃)₃* + H*, at neighbouring atoms of two dimers in one row (Si–PHC(CH₃)₃ and Si–H) on Si(001)-2×1", "sort": "decomposition of an adsorbed fragment", "process": "epitaxy on Si from the vapour, or its doping, pretreatment or contamination", "equation": "PHC(CH₃)₃* → PC(CH₃)₃* + H*", "surface": "Si(001)-2×1: rows of dimers, eight to a cell. It is clean but for the reacting site. The site is neighbouring atoms of two dimers in one row (Si and Si), of which the first bears PHC(CH₃)₃ and the second H. In the equation, * marks a group on the surface.", "series": [{"series": "decomposition of an adsorbed fragment, as the reaction changes (crystal: Si; face: (001)-2×1; cover of the other sites: none; site: neighbouring atoms of two dimers in one row; other atom's group: H)", "what_changes": "the reaction", "here": "PHC(CH₃)₃* → PC(CH₃)₃* + H*, at neighbouring atoms of two dimers in one row (Si–PHC(CH₃)₃ and Si–H)"}, {"series": "decomposition of an adsorbed fragment, as the site changes (reaction: PHC(CH₃)₃* → PC(CH₃)₃* + H*; crystal: Si; face: (001)-2×1; cover of the other sites: none; other atom's group: H)", "what_changes": "the site", "here": "at neighbouring atoms of two dimers in one row (Si–PHC(CH₃)₃ and Si–H)"}, {"series": "decomposition of an adsorbed fragment, as the crystal changes (reaction: PHC(CH₃)₃* → PC(CH₃)₃* + H*; face: (001)-2×1; cover of the other sites: none; site: neighbouring atoms of two dimers in one row; other atom's group: H)", "what_changes": "the crystal", "here": "Si, at neighbouring atoms of two dimers in one row (Si–PHC(CH₃)₃ and Si–H)"}], "method": {"slab": "The slab has 7 atomic layers, and was built at the bulk's r²SCAN+rVV10 lattice constants. Its lowest two layers are held, as is the underside's ending of H. The top's reconstruction and cover were chosen, and weren't tested against others. For this record DFT relaxed all but the 64 held atoms of the slab's 160 (Si₁₁₂PC₄H₄₃), in a periodic cell of 15.37 by 15.37 Å at 90° (2.36 nm²) that is 27.5 Å high. Any DFT that went into making the slab beforehand, as for its lattice constants, was done in our DFT code, another plane-wave PAW code.", "dft": "Plane-wave PAW DFT in VASP 6.6.1, with a cutoff of 500 eV, the single k-point (0.25, 0.25), Gaussian smearing of 0.02 eV and a dipole correction. The PAW datasets are VASP's C_GW_new, H_GW, P_h and Si, whose projectors are applied in real space on slabs. Structures were converged on r²SCAN+rVV10's own forces, to 0.03 eV/Å unless a doubt says otherwise, by our optimiser, in which a learned potential only chooses the next point, or for some of this step's minima by a preconditioned L-BFGS on DFT's forces alone. Each energy is then a single point from a fresh start, with its total moment held at a whole number. Where a closed shell on a slab had orbitals that polarise easily, or a narrow gap, a start with opposed moments was tried too, and a triplet if that won, if the gap was narrow or, in r²SCAN+rVV10, if one atom had filled and empty levels close together. A molecule with a small gap was tried at other total moments. Other methods began from r²SCAN+rVV10's moments, and on a slab kept an open shell's total. The lowest state is given, and that search can miss a lower one. The values in HSE06-D3(BJ), rev-vdW-DF2 and RPBE are such single points on r²SCAN+rVV10's structures, and not those methods' own minima or saddles. RPBE has no dispersion term, so can put a state that dispersion binds, as it does a large adsorbed molecule, far too high. Short launches in RPBE start each run, seed its spins, and print the charges of r²SCAN+rVV10's orbitals, which they then hold still. Their energies and forces, of which VASP can warn, aren't used.", "search": "Paths were searched with the potential PET-MAD (PET-MAD-S 1.6, learned from r²SCAN without spin), with D3(BJ) added. From 10 choices of reacting atoms it relaxed 112 poses with the bonds half made, tried to climb from 16 of them to saddles, and drove the bonds from 10 other starts, and found 10 paths, repeats included. The choices were of these sorts: the group's H moves to a surface Si atom that is bonded to its site, and its P atom bonds to a surface Si atom that is bonded to its site; the group's H moves to a surface Si atom that is bonded to its site, and its P atom bonds to a surface Si atom that is two bonds from its site; the group's H moves to a surface Si atom that is bonded to its site, and its P atom bonds to a surface Si atom that is three or more bonds from its site; the group's H moves to a surface Si atom that is two bonds from its site, and its P atom bonds to a surface Si atom that is bonded to its site; the group's H moves to a surface Si atom that is two bonds from its site, and its P atom bonds to a surface Si atom that is three or more bonds from its site; the group's H moves to a surface Si atom that is three or more bonds from its site, and its P atom bonds to a surface Si atom that is bonded to its site; the group's H moves to a surface Si atom that is three or more bonds from its site, and its P atom bonds to a surface Si atom that is two bonds from its site; the group's H moves to a surface Si atom that is three or more bonds from its site, and its P atom bonds to a surface Si atom that is three or more bonds from its site. 5 of the lowest paths were then tried in DFT. A path, or another reaction altogether, may exist.", "zero_point_terms": "They are harmonic, from the vibrations of 11 atoms at and around the reacting bonds, with all the others held. Each is for r²SCAN+rVV10's own states, and needn't suit a method whose value is between others. DFT's are from central differences of 0.03 Å, which soften the turning of an X–H, so that a free H₂'s or HF's reads up to about 200i cm⁻¹. "}, "known_errors": ["This sort of step missed our check against measurements. Against a barrier that we estimated from the measured lifetime of SiH₃ on Si(001) and an assumed prefactor, with zero-point terms added and the lowest of our mechanisms, r²SCAN+rVV10 was 0.34 eV too low (36% of its size). On the same structures the error was 0.34 eV (37%) in HSE06-D3(BJ), 0.53 eV (56%) in rev-vdW-DF2, 0.40 eV (43%) in RPBE. These checks, and any counts of repeated searches, are from calculations in our DFT code, another code. On our DFT code's structures for 81 cases, VASP's barriers and energies differed from that code's by a mean 0.016 eV in r²SCAN+rVV10 (1.4% of their mean size), by 0.009 eV or less in HSE06-D3(BJ) and RPBE (under 1%), and by 0.031 eV in rev-vdW-DF2 (3%). In the 38 quickest of 64 cases that were repeated whole, r²SCAN+rVV10's values differed by a median 0.013 eV (1%). But three of those searches ended with another path or site, and had values up to fourfold, or 1.5 eV, apart.", "In 94 random steps of this kind, a second search with two to four times the tries found a path more than 0.1 eV lower, or one with no barrier, in 6, where barriers averaged 1.0 eV. Six slower ones hadn't ended, and neither search can find a mechanism that wasn't among its routes.", "In our DFT code, a finer k-mesh moved barriers and reaction energies by under 0.01 eV on average (under 1%), and by 0.17 eV at most.", "Energies are electronic ones, extrapolated to no smearing, with no zero-point, thermal or entropy terms and no spin–orbit coupling. They hold for this slab and coverage, and the slab's size wasn't varied for this case."], "reacting_bonds": {"where_the_product's_search_began": "the group's H moves to a surface Si atom that is two bonds from its site, and its P atom bonds to a surface Si atom that is bonded to its site", "bonds_to_form": ["H160–Si7", "P146–Si12"], "bonds_to_break": ["P146–H160"]}, "outcome": "No path for this step was found, so the barrier is unknown. One search ended thus: “The search hadn't ended after 109 DFT calculations.” The product is the lowest that a separate search with the potential found, relaxed by DFT.", "values": [{"quantity": "barrier", "definition": "No path was found.", "eV": null}, {"quantity": "reaction energy"}], "notes": ["HSE06-D3(BJ)'s exact exchange is on VASP's coarser grid (PRECFOCK = Fast). "], "states": {"about": "All of these are r²SCAN+rVV10's, unless a key names another method. An atom's number is its place in the cell, and a bonded neighbour is any atom within about 1.3 times the sum of the covalent radii, which at a saddle can be a mere contact. Energies count from the surface before the step, with any arriving gas far away. Stiff vibrations are the harmonic ones above 1300 cm⁻¹, of the atoms around the reacting bonds alone. An atom's moment is that within its Voronoi cell. A slab's gap and edges are those of the whole thin slab at its k-points, surface states and underside included, so they aren't the material's own. Those points omit Γ, so they can overstate even the slab's gap, and serve only to compare states. The dipole is the whole cell's, and is positive where its positive end is on top. Bader's charges are left out where their basins were doubtful, and on a slab with covalent bonds between like atoms, where their signs can mislead. Hirshfeld's are on another scale, and are usually several times smaller. ", "in_order": [{"state": "the surface before the step", "is": "a minimum", "energy_eV": 0.0, "lengths_Å": {"H160–Si7": 5.58, "P146–Si12": 4.1, "P146–H160": 1.42}, "stiff_vibrations_per_cm": [2347], "bonded_neighbours_Å": {"Si7": "Si8 2.32, Si19 2.37, Si23 2.39", "Si12": "Si24 2.34, Si28 2.35, Si11 2.41", "P146": "H160 1.42, C147 1.89, Si11 2.27", "H160": "P146 1.42"}, "hirshfeld_charges_e": {"Si7": -0.08, "Si12": 0.03, "P146": 0.04, "H160": -0.02}, "moments_muB": {"cell": 0.0, "Si16": 0.61, "Si12": -0.55}, "gap_eV": {"r²SCAN+rVV10": 0.58, "HSE06-D3(BJ)": 0.93}, "band_edges_from_the_vacuum_eV": {"r²SCAN+rVV10": {"highest_filled": -5.0, "lowest_empty": -4.42}, "HSE06-D3(BJ)": {"highest_filled": -5.17, "lowest_empty": -4.24}}, "dipole_e_Å": 0.08}, {"state": "the surface after the step", "is": "a minimum", "lengths_Å": {"H160–Si7": 1.49, "P146–Si12": 2.24, "P146–H160": 3.72}, "stiff_vibrations_per_cm": [2166], "bonded_neighbours_Å": {"Si7": "H160 1.49, Si23 2.35, Si19 2.35, Si8 2.39", "Si12": "P146 2.24, Si24 2.33, Si28 2.35, Si11 2.40", "P146": "C147 1.89, Si12 2.24, Si11 2.25", "H160": "Si7 1.49"}, "hirshfeld_charges_e": {"Si7": 0.06, "Si12": 0.01, "P146": 0.03, "H160": -0.07}, "moments_muB": {"cell": 0.0, "Si8": 0.63, "Si16": -0.6}, "gap_eV": {"r²SCAN+rVV10": 0.62, "HSE06-D3(BJ)": 0.98}, "band_edges_from_the_vacuum_eV": {"r²SCAN+rVV10": {"highest_filled": -4.94, "lowest_empty": -4.32}, "HSE06-D3(BJ)": {"highest_filled": -5.12, "lowest_empty": -4.14}}, "dipole_e_Å": 0.22}]}, "structures": {"about": "Positions in Å of the reacting groups and the atoms that hold them, with the vacuum along +z. The slab is periodic in its plane, so two bonded atoms may be printed a cell apart. The minima and saddles are r²SCAN+rVV10's.", "the surface before the step": "Si7 8.27 3.88 15.23; Si8 10.49 3.82 14.54; Si11 8.33 7.67 15.00; Si12 10.74 7.69 14.93; Si19 7.78 2.04 13.81; Si23 7.81 5.72 13.78; Si24 11.43 5.80 13.75; Si28 11.44 9.61 13.78; P146 7.18 7.62 16.96; C147 8.42 7.73 18.37; H160 6.82 9.00 16.92", "the surface after the step": "Si7 8.35 3.82 14.99; Si8 10.74 3.86 14.96; Si11 8.42 7.65 14.91; Si12 10.82 7.67 14.89; Si19 7.80 1.87 13.80; Si23 7.78 5.73 13.75; Si24 11.44 5.74 13.75; Si28 11.41 9.66 13.81; P146 9.64 7.08 16.71; C147 9.66 8.22 18.22; H160 7.83 3.84 16.39"}, "run_times": ["relaxations with the learned potential PET-MAD and D3(BJ) (160 atoms): 126 s on 8 vCPUs (Intel Xeon).", "r²SCAN+rVV10 relaxation in VASP, with the learned potential PET-MAD choosing the steps, 8 runs (160 atoms): 1,406 to 11,139 s each on 32 vCPUs (AMD EPYC, Intel Xeon).", "r²SCAN+rVV10 single point in VASP, after a rough start in RPBE, 12 runs (160 atoms): 2,545 to 11,005 s each on 32 vCPUs (AMD EPYC, Intel Xeon).", "search for the step's paths with the learned potential PET-MAD and D3(BJ) (160 atoms): 5,701 s on 16 vCPUs (AMD EPYC).", "r²SCAN+rVV10 search for saddles and their ends in VASP, with the learned potential PET-MAD choosing the steps (160 atoms): 87,364 s on 32 vCPUs (AMD EPYC).", "search for the lowest product with the learned potential PET-MAD and D3(BJ) (160 atoms): 512 s on 16 vCPUs (Intel Xeon).", "rev-vdW-DF2 single point in VASP, after a rough start in RPBE, 2 runs (160 atoms): 423 to 654 s each on 32 vCPUs (AMD EPYC, Intel Xeon).", "RPBE single point in VASP, after a rough start in RPBE, 2 runs (160 atoms): 420 to 697 s each on 32 vCPUs (AMD EPYC, Intel Xeon).", "HSE06-D3(BJ) single point in VASP, after a rough start in RPBE, 2 runs (160 atoms): 2,878 to 3,026 s each on 32 vCPUs (AMD EPYC).", "r²SCAN+rVV10 force constants by finite differences in VASP, 2 runs (160 atoms): 16,634 to 23,158 s each on 32 vCPUs (AMD EPYC, Intel Xeon).", "r²SCAN+rVV10 relaxation in VASP, by a preconditioned L-BFGS, 4 runs (160 atoms): 3,146 to 11,261 s each on 32 vCPUs (AMD EPYC, Intel Xeon)."]}